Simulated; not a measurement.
{"formula": "Ta6W5Ir", "space_group": "Immm", "property": "Mössbauer parameters", "of": {"nucleus": "193Ir"}, "method": {"name": "r²SCAN", "program": "dft", "known_error": "These runs use's own PAW data, which differ from the ground state's."}, "notes": ["Spin–orbit coupling is left out, which can move the gradients at and beside Ta, W and Ir. In our tests it moved some heavy elements' by next to nothing, and Bi's in Bi₂Se₃ by over half."], "structure": {"cell": {"a": 4.555, "b": 6.431, "c": 13.642}, "sites": [["Ta", "4g", 0, 0.2482, 0], ["Ta", "8l", 0, 0.251, 0.3329], ["W", "2b", 0, 0.5, 0.5], ["W", "4i", 0, 0, 0.1664], ["W", "4j", 0.5, 0, 0.3343], ["Ir", "2c", 0.5, 0.5, 0]], "relaxed_in": "r²SCAN", "starting_structure": "a calculated one from the Alexandria database"}, "values": {"sites": {"Ir": {"isomer_shift_mm_per_s": 1.11, "quadrupole_splitting_mm_per_s": 0.48, "Vzz_1e21_V_per_m2": 3.08, "asymmetry": 0.08, "Vzz_axis": "along b"}}}, "ground_state": {"method": "r²SCAN", "program": "dft", "energy_above_hull_meV_per_atom": 18, "magnetic_order": "none"}, "notes_on_the_results": {"notes": ["The parameters are for atoms at rest. Velocities are for the γ ray of 73 keV. The splitting has the sign of eQVzz, for the ground level's tabulated quadrupole moment Q of +751 mb (Stone, IAEA, INDC(NDS)-0833, 2021).", "By Löwdin's projections in the DFT code, Ir's d orbitals hold 7.81 electrons, and dxy + dx²−y² − (dxz + dyz)/2 − dz² is +0.01, with z along the axis of Vzz. These counts move charge from anions to cations, so they compare only between sites with like neighbours, and to about 0.03 electron. A positive imbalance makes Vzz more positive, but uneven p orbitals, which aren't counted, often outweigh it.", "The isomer shift is against Ir metal, from the density at the nucleus by a straight line that is fitted to the measured shifts of 7 sites. So few sites make the known error itself unsure, and five of them are complex ions, which we calculated in salts of our own choice."]}, "run_times": {"this_property": ["r²SCAN single point with electric field gradients (12 atoms, 960 k-points): 56 s on 4 vCPUs (Intel Xeon).", "r²SCAN single point with electric field gradients on a coarser k-mesh as a check (12 atoms, 480 k-points): 1.7 min on 4 vCPUs (Intel Xeon).", "r²SCAN single point (12 atoms, 480 k-points): 15 s on 16 vCPUs (AMD EPYC).", "Together these used 15 vCPU-minutes."]}}